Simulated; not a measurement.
{"material": "amorphous Co₇₅Hf₁₄B₁₁", "nominal_atomic_percent": {"B": 11.0, "Co": 75.0, "Hf": 14.0}, "how_its_cells_were_made": "The learned potential PET-OMat-S 1.0 cooled 4 melts of about 100 atoms (starting temperature 3600 to 4000 K) at 99 to 110 K/ps, with its pressure corrected to DFT's, to 45% of their starting temperature, and then to 300 K in a few ps. VASP, in r²SCAN at one k-point, with collinear spin from a ferromagnetic start, then relaxed each glass's atoms and volume at 0 K. So fast a quench leaves more disorder than a real glass has, and the composition may really crystallise or unmix.", "cell": "Number 1 of 4. One cell's values scatter about the glass's.", "atoms_in_the_cell": {"B": 11, "Co": 75, "Hf": 14}, "structure": {"method": "A learned potential's quench, relaxed in r²SCAN by VASP.", "cubic_cell_side_angstrom": 10.507, "positions_angstrom": {"B": [[4.15, 2.87, 6.15], [4.36, 1.32, 2.36], [3.1, 1.49, 9.88], [0.03, 4.66, 4.65], [1.4, 0.96, 0.02], [3.77, 10.3, 5.15], [6.55, 9.83, 10.31], [5.58, 4.47, 1.47], [9.56, 7.85, 3.75], [0.84, 3.19, 1.99], [4.9, 8.04, 7.07]], "Co": [[9.97, 9.17, 5.4], [3.57, 4.67, 1.46], [7.55, 9.74, 1.59], [1.44, 2.06, 8.69], [0.42, 4.18, 9.0], [7.18, 0.0, 8.41], [1.89, 5.16, 5.46], [3.12, 8.71, 2.59], [1.57, 4.8, 3.14], [7.77, 2.02, 6.83], [4.56, 2.68, 0.4], [7.92, 6.97, 2.76], [0.66, 7.01, 4.69], [8.88, 7.39, 6.73], [2.84, 0.28, 3.44], [0.88, 0.22, 6.93], [8.82, 4.37, 10.05], [6.16, 4.41, 9.65], [2.38, 10.37, 8.9], [6.93, 1.61, 4.59], [9.47, 6.53, 0.45], [3.41, 9.44, 7.02], [9.8, 6.28, 8.62], [2.31, 3.55, 7.19], [7.25, 5.51, 1.01], [6.87, 8.43, 6.99], [0.86, 0.69, 4.55], [8.81, 9.93, 3.47], [6.11, 3.53, 5.39], [3.93, 2.13, 8.26], [10.27, 5.43, 6.52], [5.74, 2.68, 2.69], [8.84, 6.05, 4.73], [2.08, 2.85, 0.45], [7.57, 10.19, 5.72], [6.91, 4.61, 3.25], [1.78, 5.84, 7.76], [8.08, 0.89, 10.46], [8.54, 3.71, 4.92], [9.87, 0.01, 1.12], [9.45, 8.34, 1.72], [5.97, 8.41, 9.06], [9.18, 10.43, 7.32], [0.14, 2.83, 3.79], [2.24, 2.91, 4.86], [7.48, 6.44, 9.28], [3.18, 7.07, 6.38], [4.76, 0.11, 9.46], [1.14, 6.68, 9.89], [4.69, 8.48, 5.04], [7.2, 3.07, 0.8], [1.01, 1.11, 2.08], [1.03, 4.9, 0.78], [10.37, 0.35, 9.25], [0.97, 6.99, 2.22], [4.02, 4.91, 6.53], [5.56, 3.65, 7.6], [8.89, 2.26, 8.82], [3.23, 0.43, 1.01], [2.97, 6.82, 1.05], [5.47, 6.21, 8.03], [5.16, 6.34, 0.02], [10.16, 2.5, 0.32], [7.05, 7.8, 0.64], [4.82, 8.98, 0.86], [0.62, 9.26, 3.18], [2.99, 6.87, 3.97], [6.32, 2.04, 9.2], [4.44, 1.71, 4.46], [9.23, 1.15, 5.09], [2.76, 1.24, 6.33], [2.08, 9.03, 5.07], [7.54, 8.22, 4.59], [2.85, 2.6, 2.64], [5.93, 0.87, 1.02]], "Hf": [[5.77, 10.12, 3.43], [3.34, 4.6, 9.41], [8.0, 4.59, 7.48], [3.51, 7.88, 9.12], [1.35, 9.04, 0.47], [8.79, 8.74, 9.47], [5.34, 6.96, 2.54], [0.87, 8.29, 7.49], [4.18, 4.43, 3.95], [10.48, 2.77, 6.57], [6.13, 6.27, 5.51], [8.49, 1.8, 2.59], [5.4, 0.66, 6.74], [9.44, 4.76, 2.35]]}}, "density": {"method": "The volume that VASP's r²SCAN gave after the learned potential's quench.", "known_error": "Against 31 measured amorphous metals it was 3% high on average, and its root-mean-square error in a change was 9%.", "g_per_cm3": 10.1}}